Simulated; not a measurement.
{"formula": "CuAl3P2Se2", "space_group": "P-4m2", "property": "point defect", "of": {"defect": "Si on Al's site", "site": ["Al", "1d", 0, 0, 0.5]}, "method": {"name": "DD-RSH-CAM supercell at one k-point, with the atoms held where r²SCAN left them after a search in PBEsol, and corrected for its size", "program": "VASP 6.6.1, with our DFT code for the band gap and the permittivities, and pydefect 0.10.1 for the correction", "known_error": "Seventeen donors' levels were 0.19 eV from measured ones on average, but the six deeper than 0.1 eV were 0.4 off and the worst 1.7."}, "notes": ["Charges from +1 to −1 were calculated, in a supercell of 64 atoms whose images lie 11.0 Å apart. There, at one mean-value k-point, away from Γ, VASP relaxed twelve defect structures with PBEsol, and then, with r²SCAN, the best at each charge that the defect held. A relaxation stops, often at its first step in the second functional, once it is predicted to gain under 4 meV more in the first or 8 meV in the second, and that gain is counted. One that runs out of steps may have up to 50 meV left. The size correction (after Kumagai and Oba) uses a static permittivity of 9.1 to 9.2 by axis. Of two sites it is on the one that is lowest at a charge of +1, by 0.28 eV in PBEsol. Its other charges were started only there, and on another site its levels may differ.", "The remaining notes are on the crystal's structure and ground state.", "r²SCAN puts Cu's and Ag's filled d levels too high, so such a compound's gap is typically 0.6 to 1.1 eV too narrow, and can close."], "caution": "Some of these results are doubtful; see the notes after them.", "values": {"stable_charges": null, "transition_levels": null}, "structure": {"cell": {"a": 3.891, "c": 11.126}, "sites": [["Cu", "1a", 0, 0, 0], ["Al", "1d", 0, 0, 0.5], ["Al", "2f", 0.5, 0.5, 0.2558], ["P", "2g", 0, 0.5, 0.3773], ["Se", "2g", 0, 0.5, 0.8731]], "relaxed_in": "r²SCAN", "starting_structure": "a calculated one, made by putting other elements into a structure from the Materials Project or the Crystallography Open Database and relaxing it with the learned potential PET-OMat"}, "ground_state": {"method": "r²SCAN", "program": "our DFT code", "energy_above_hull_meV_per_atom": 6, "magnetic_order": "none"}, "notes_on_the_results": {"notes": ["VASP then ran DD-RSH-CAM on four of the defect's structures and on the perfect cell, with the atoms held. Those are the states that were stable in r²SCAN or might become so, and the hybrid hasn't tested any other charge. The valence-band top is the perfect cell's highest level, moved by r²SCAN's step from its k-point to the true top, and the gap of 2.4 eV is DD-RSH-CAM's by our DFT code. DD-RSH-CAM's share of exact exchange falls from 100% at short range to 14% at long range, which is the inverse of the crystal's electronic permittivity, and is half way between at 0.4 Å. In our tests DD-RSH-CAM gives Cu₂O its measured gap, but makes those of CuCl, CuBr and CuI 0.5 to 0.8 eV too wide.", "Its levels in DD-RSH-CAM aren't settled, since at a charge of 0 a carrier has a wide orbital, which in so small a cell gains up to 0.2 eV too much by exchange with itself.", "Counting from the valence-band top, the study from r²SCAN's energies, in HSE06's gap of 1.9 eV, has (+1/0) at 1.68 eV. That puts (+1/0) 0.22 eV below HSE06's conduction-band bottom. That study's energy at a charge of 0 isn't plain r²SCAN's, whose self-interaction tends to spread a carrier. The trapped electron's energy is taken from its orbital, as calculated in the same structure without that carrier. Not all of that study's levels are settled.", "These further numbers aren't settled. By DD-RSH-CAM's own states, at +1, 0 and −1, (+1/0) lies 0.28 eV below the conduction-band bottom, and (0/−1) lies 0.05 eV below the conduction-band bottom. The energy of so spread an electron depends on the cell. At its one k-point, the perfect crystal's lowest empty level lies 0.38 eV above the conduction-band bottom, and the electron gains up to 0.23 eV by exchange with itself."]}, "run_times": {"this_property": ["Our DFT code, r²SCAN DFPT permittivity and Born charges with their ground state (8 atoms, 128 k-points, further k-points of its own for the field's response): 25 s on 16 vCPUs (AMD EPYC).", "Our DFT code, RPA@r²SCAN dielectric matrix at one q-point with its ground state (8 atoms, 4 k-points, 703 empty bands, 150 eV screening cutoff): 12 s on 16 vCPUs (AMD EPYC).", "Our DFT code, DD-RSH-CAM single point (8 atoms, 147 k-points): 61 s on 16 vCPUs (AMD EPYC).", "Our DFT code, DD-RSH-CAM's screened stand-in single point with band energies (8 atoms, 147 k-points, bands at 3 k-points): 73 s on 16 vCPUs (AMD EPYC).", "Our DFT code, r²SCAN single point (8 atoms, 50 k-points): 7 s on 4 vCPUs (AMD EPYC).", "Our DFT code, HSE06 single point with band energies (8 atoms, 147 k-points, bands at 3 k-points): 71 s on 16 vCPUs (AMD EPYC).", "Our DFT code, r²SCAN single point with band energies (8 atoms, 128 k-points, bands at 4 k-points): 8 s on 4 vCPUs (AMD EPYC).", "Our DFT code, r²SCAN DFPT Γ-point phonons, permittivity and Born charges with their ground state (8 atoms, 128 k-points, further k-points of its own for the field's response): 35 s on 16 vCPUs (AMD EPYC).", "pydefect, finite-size charge corrections, 16 runs: 2 to 3 s each on 4 vCPUs, summing to 39 s.", "Its runs, timed or not, include those on the perfect crystal, and the semilocal search for the defect's structures."]}}